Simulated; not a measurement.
{"formula": "Y3Ir2Sn3", "space_group": "Cmcm", "property": "electric field gradients and quadrupole couplings", "method": {"name": "r²SCAN", "program": "dft", "known_error": "These runs use's own PAW data, which differ from the ground state's."}, "notes": ["The gradients are for atoms at rest. Vzz is the tensor's principal value of largest size. A coupling is the size of eQVzz/h, for the isotope's tabulated quadrupole moment Q (Stone, IAEA, INDC(NDS)-0833, 2021). A site's number counts its element's sites in the structure's order.", "Spin–orbit coupling is left out, which can move the gradients at and beside Ir and Sn. In our tests it moved some heavy elements' by next to nothing, and Bi's in Bi₂Se₃ by over half."], "caution": "Some of these results are doubtful; see the notes after them.", "values": {"sites": {"Y1": {"Vzz_1e21_V_per_m2": 5.07, "asymmetry": 0.19}, "Y2": {"Vzz_1e21_V_per_m2": -6.48, "asymmetry": 0.07}, "Ir": {"Vzz_1e21_V_per_m2": 21.1, "asymmetry": 0.21, "Vzz_axis": "towards a neighbouring Sn", "isotope": "191Ir", "quadrupole_coupling_size_MHz": 416, "highest_NQR_line_MHz": 209}, "Sn1": {"Vzz_1e21_V_per_m2": -4.22, "asymmetry": 0.98}, "Sn2": {"Vzz_1e21_V_per_m2": 18.2, "asymmetry": 0.59}}}, "structure": {"cell": {"a": 4.539, "b": 10.795, "c": 15.069}, "sites": [["Y", "4c", 0, 0.1528, 0.25], ["Y", "8f", 0, 0.4256, 0.1109], ["Ir", "8f", 0, 0.2978, 0.6091], ["Sn", "4c", 0, 0.8566, 0.25], ["Sn", "8f", 0, 0.1348, 0.0339]], "relaxed_in": "r²SCAN", "starting_structure": "a guess, made by putting other elements into a known structure and scaling its cell"}, "ground_state": {"method": "r²SCAN", "program": "dft", "energy_above_hull_meV_per_atom": 12, "magnetic_order": "none"}, "notes_on_the_results": {"notes": ["By Löwdin's projections in the DFT code, Ir's d orbitals hold 8.19 electrons, and dxy + dx²−y² − (dxz + dyz)/2 − dz² is −0.02, with z along the axis of Vzz. These counts move charge from anions to cations, so they compare only between sites with like neighbours, and to about 0.03 electron. A positive imbalance makes Vzz more positive, but uneven p orbitals, which aren't counted, often outweigh it.", "The gradient at Ir is less sure than the known error says.", "At Y1, Y2, Sn1 and Sn2, a coarser mesh of k-points may change the gradient by up to a quarter, or by 0.04 × 10²¹ V/m² where it is small.", "Where the asymmetry is near 1, Vzz's sign and axis say little."]}, "run_times": {"this_property": ["r²SCAN single point with electric field gradients (16 atoms, 480 k-points): 4.0 min on 4 vCPUs (Intel Xeon).", "r²SCAN single point with electric field gradients on a coarser k-mesh as a check (16 atoms, 288 k-points): 3.0 min on 4 vCPUs (Intel Xeon).", "r²SCAN single point (16 atoms, 288 k-points): 33 s on 16 vCPUs (Intel Xeon).", "Together these used 37 vCPU-minutes."]}}